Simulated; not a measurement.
{"formula": "BaAs2F8", "space_group": "C2/m", "property": "Seebeck coefficient against doping and temperature", "of": {"carriers": "electrons"}, "method": {"name": "Boltzmann equation at a constant relaxation time, on HSE06's bands with spin–orbit coupling, as our own script fitted them to its levels and r²SCAN's", "program": "The DFT code and BoltzTraP2 26.3.1", "known_error": "In our only tests with gaps over 1 eV in r²SCAN, on three oxides and TiCoSb, whose gaps reach 2.2 eV, it fell short of all 14 measured coefficients, typically by a third."}, "notes": ["BoltzTraP2 interpolated the bands from 215 k-points that symmetry leaves distinct, and misses further points near the edges by about 1 meV.", "Each mass is that of one parabolic band with as many electrons and the same conductivity or Seebeck coefficient.", "The values without an axis are for grains of all orientations side by side. In so low a symmetry the axes are the conductivity's principal ones, which are found anew at each doping and temperature.", "While one sign of carrier conducts, the coefficient depends on how the relaxation time changes with energy, and not on its length. The second set of values has scattering in proportion to the density of states, which in doped crystals missed measurements by more, nearly always falling short, and sometimes had the wrong sign.", "The highest power factor is sought among the dopings of 10¹⁷ to 10²¹ per cm³ that give the coefficient the carriers' own sign, and leave the Fermi level within 0.5 eV of the gap.", "Doping only moves the Fermi level in the static crystal's bands, which is crude at 10²¹ per cm³. Phonon drag and polarons are left out, and whether the crystal can be so doped or so heated isn't calculated.", "The remaining notes are on the crystal's structure and ground state.", "The gap of a halide in r²SCAN+rVV10 is typically 25 to 35% too narrow, by our tests."], "values": {"net_doping_per_cm3": [1e+18, 1e+19, 1e+20, 1e+21], "seebeck_coefficient_microvolt_per_K": {"300 K": [-629, -431, -239, -77], "600 K": [-710, -511, -314, -127], "900 K": [-748, -550, -352, -158]}, "seebeck_coefficient_with_scattering_by_density_of_states_microvolt_per_K": {"300 K": [-570, -373, -188, -57], "600 K": [-670, -472, -277, -108], "900 K": [-724, -526, -330, -149]}, "seebeck_coefficient_by_axis_microvolt_per_K": {"best conducting": {"300 K": [-638, -441, -248, -85], "600 K": [-723, -525, -328, -142], "900 K": [-764, -566, -368, -173]}, "second": {"300 K": [-627, -429, -237, -65], "600 K": [-692, -494, -296, -98], "900 K": [-718, -519, -320, -117]}, "third": {"300 K": [-586, -388, -194, -43], "600 K": [-662, -464, -268, -91], "900 K": [-705, -507, -309, -120]}}, "conductivity_over_relaxation_time_1e18_per_ohm_m_s": {"300 K": [0.017, 0.17, 1.6, 14], "600 K": [0.015, 0.15, 1.5, 13], "900 K": [0.013, 0.13, 1.3, 12]}, "conductivity_over_relaxation_time_by_axis_1e18_per_ohm_m_s": {"best conducting": {"300 K": [0.029, 0.29, 2.9, 28], "600 K": [0.028, 0.28, 2.8, 27], "900 K": [0.027, 0.27, 2.7, 26]}, "second": {"300 K": [0.015, 0.15, 1.5, 13], "600 K": [0.013, 0.13, 1.2, 10], "900 K": [0.01, 0.1, 1.0, 8.2]}, "third": {"300 K": [0.006, 0.059, 0.54, 2.6], "600 K": [0.0036, 0.036, 0.34, 2.3], "900 K": [0.0026, 0.026, 0.25, 1.9]}}, "fermi_level_above_the_conduction_band_bottom_eV": {"300 K": [-0.12, -0.06, 0.0, 0.11], "600 K": [-0.31, -0.19, -0.06, 0.1], "900 K": [-0.51, -0.33, -0.15, 0.07]}, "conductivity_mass_in_electron_masses": {"300 K": [1.7, 1.7, 1.7, 2.0], "600 K": [1.9, 1.9, 1.9, 2.1], "900 K": [2.1, 2.1, 2.1, 2.3]}, "seebeck_mass_in_electron_masses": {"300 K": [2.9, 2.9, 2.9, 2.7], "600 K": [2.7, 2.7, 2.6, 2.4], "900 K": [2.4, 2.4, 2.4, 2.2]}, "highest_power_factor_over_relaxation_time_1e10_W_per_m_K2_s": {"300 K": 12, "600 K": 23, "900 K": 31}, "doping_at_that_power_factor_per_cm3": {"300 K": 3e+20, "600 K": 6e+20, "900 K": 8e+20}, "seebeck_coefficient_at_that_power_factor_microvolt_per_K": {"300 K": -149, "600 K": -169, "900 K": -177}, "gap_of_these_bands_eV": 6.1}, "structure": {"cell": {"a": 9.355, "b": 5.044, "c": 6.855, "beta": 97.24}, "sites": [["Ba", "2a", 0, 0, 0], ["As", "4i", 0.3346, 0, 0.3576], ["F", "4i", 0.1374, 0, 0.4109], ["F", "4i", 0.5064, 0, 0.7986], ["F", "8j", 0.2291, 0.2476, 0.8104]], "relaxed_in": "r²SCAN+rVV10", "starting_structure": "a calculated one from the Alexandria database"}, "ground_state": {"method": "r²SCAN+rVV10", "program": "dft", "energy_above_hull_meV_per_atom": 36, "magnetic_order": "none"}, "notes_on_the_results": {"notes": ["The bands are r²SCAN's, corrected by a fit to HSE06's own levels at 44 k-points. Near the edges the fit misses a point that is left out of it by about 1 meV, on average.", "The bands have a gap of 6.10 eV, against a gap of 5.09 eV in r²SCAN with spin–orbit coupling.", "Within 0.3 eV of their bottom, the conduction bands have minima at a point near k = (0.01, 0.51, 0) (2 valleys). Here k is in the reciprocal axes of the conventional cell. Valleys with a barrier of under 15 meV between them count as one."]}, "run_times": {"this_property": ["r²SCAN single point, 2 runs (11 atoms): 9 s (60 k-points) and 16 s (240 k-points) on 4 vCPUs (AMD EPYC).", "r²SCAN single point with band energies (11 atoms, 60 k-points, bands at 115 k-points): 9 s on 16 vCPUs (AMD EPYC).", "r²SCAN single point with band energies (11 atoms, 60 k-points, bands at 10 k-points): 8 s on 4 vCPUs (AMD EPYC).", "r²SCAN+SOC single point with band energies, 4 runs (11 atoms, 60 k-points): from 13 s (bands at 12 k-points) to 29 s (bands at 72 k-points) on 16 vCPUs (Intel Xeon), summing to 87 s.", "Gaussian-process model of a hybrid's correction to the bands, 3 runs: 1 s each on 4 vCPUs, summing to 3 s.", "HSE06+SOC single point with band energies, 2 runs (11 atoms, 30 k-points, light settings): 85 s (bands at 18 k-points) and 1.8 min (bands at 14 k-points) on 16 vCPUs (Intel Xeon).", "BoltzTraP2, band interpolation and Boltzmann transport (11 atoms, 4 bands, 215 irreducible k-points): 3 s on 4 vCPUs (Intel Xeon).", "BoltzTraP2, band interpolation and search for valleys (11 atoms, 4 bands, 215 irreducible k-points): 2 s on 4 vCPUs (Intel Xeon).", "Together these used 79 vCPU-minutes."]}}